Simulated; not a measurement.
{"formula": "SrRuB", "space_group": "P4/nmm", "property": "phonon-limited electrical resistivity", "method": {"name": "Harmonic phonons and their coupling to the electrons by linear response in r²SCAN, without spin–orbit coupling, and then the Boltzmann equation, whose result our own script scales to the converged plasma energy", "program": "dft", "known_error": "In our tests it gave 0.35 to 1.6 times the measured resistivities of 37 compounds, and typically 0.85 times."}, "notes": ["The mesh of phonons stands for a supercell 11 Å wide. The electrons' smearing of 0.4 eV, with which the phonons were calculated, can hide a weak charge-density wave. For the sums over the Fermi surface, the phonons and their coupling were interpolated onto a much denser mesh.", "The resistivity that is given without an axis is the inverse of the conductivity's mean over directions, the mean free path is a mean too, and the plasma energy a root mean square.", "In our tests on 20 superconductors, λ in r²SCAN was typically 1.5 times the value inferred from experiment."], "values": {"resistivity_300K_microohm_cm": 19, "resistivity_by_axis_300K_microohm_cm": {"a": 13, "c": 160}, "resistivity_rise_300K_percent_per_K": 0.4, "resistivity_77K_microohm_cm": 2.6, "resistivity_of_8nm_wire_along_best_of_three_axes_300K_microohm_cm": 24, "current_weighted_mean_free_path_300K_nm": 11, "drude_lifetime_300K_fs": 21, "electronic_thermal_conductivity_by_wiedemann_franz_300K_W_per_m_K": 38, "plasma_energy_eV": 3.5, "plasma_energy_by_axis_eV": {"a": 4.2, "c": 1.5}, "root_mean_square_fermi_speed_1e6_m_per_s": 0.45, "states_of_both_spins_at_fermi_level_per_eV_per_atom": 0.56, "electron_phonon_coupling_lambda": 0.34, "transport_electron_phonon_coupling": 0.28, "phonon_energy_below_which_half_of_the_transport_coupling_lies_meV": 18, "phonon_energy_below_which_half_of_the_resistivity_at_77K_lies_meV": 12}, "structure": {"origin_choice": 2, "cell": {"a": 4.028, "c": 8.702}, "sites": [["Sr", "2c", 0.25, 0.25, 0.2819], ["Ru", "2a", 0.75, 0.25, 0], ["B", "2c", 0.25, 0.25, 0.9313]], "relaxed_in": "r²SCAN+rVV10", "starting_structure": "a calculated one, made by putting other elements into a structure from the Materials Project or the Crystallography Open Database and relaxing it with the learned potential PET-OMat"}, "ground_state": {"method": "r²SCAN+rVV10", "program": "dft", "energy_above_hull_meV_per_atom": 4, "magnetic_order": "none"}, "notes_on_the_results": {"notes": ["The values aren't for the structure given, but for the one to which it relaxes again in r²SCAN without dispersion forces, where its volume is 1.5% larger.", "In μΩ cm, the resistivity is 1207 times the transport coupling, λ_tr, over the square of the plasma energy in eV, times 0.90 for how fully 300 K excites the phonons, and times 0.79 for the rest: the current favours the states that scatter least, and the bands change within kT of the Fermi level. The rise with temperature and the value at 77 K are by Ziman's formula, which at 77 K lay 10 to 80% above the full Boltzmann equation in our tests.", "The wire is a square one along a, the best of three directions at right angles, whose walls scatter every electron diffusely. Wires in other directions may differ: in our two tests on cubic metals, they gave up to 7% more in NiAl, and about twice as much in ReO₃.", "The mean free path isn't scaled to the converged plasma energy, and its convergence with the mesh for the Fermi surface wasn't checked. With an eighth of the points on the mesh for the Fermi surface, the resistivity comes out 4% higher, and changes by up to 4% along single directions, and the wire's differs by 2%. The full mesh's density of states is within 3% of the converged one. The phonons' own mesh wasn't refined. At q = (0, 0, 0.5), q = (0.5, 0, 0.5) and q = (0.5, 0.5, 0.5) in the reciprocal axes of the cell that is given, where a distortion would double the primitive cell, the phonons are merely interpolated, so an instability there could be missed."]}, "run_times": {"this_property": ["r²SCAN single point (6 atoms, 64 k-points): 7 s on 4 vCPUs (Intel Xeon).", "r²SCAN relaxation (6 atoms, 294 k-points, 5 steps): 21 s on 4 vCPUs (Intel Xeon).", "r²SCAN relaxation (6 atoms, 576 k-points, 4 steps): 11 s on 16 vCPUs (Intel Xeon).", "r²SCAN DFPT electron–phonon coupling with its ground state, Boltzmann resistivity and Eliashberg equations (6 atoms, 216 k-points, 8-point q-mesh, 4,096-point fine k- and q-mesh): 46 min on 16 vCPUs (Intel Xeon).", "Together these used 12 vCPU-hours."]}}